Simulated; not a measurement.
{"formula": "Sr3BN3", "space_group": "P4/mmm", "property": "point defect", "of": {"defect": "interstitial H"}, "method": {"name": "HSE06 supercell at one k-point, with the atoms held where r²SCAN left them after a search in PBEsol, and corrected for its size", "program": "VASP 6.6.1, with our DFT code for the band gap and the permittivities, and pydefect 0.10.1 for the correction", "known_error": "Hydrogen's levels were 0.09 eV from measured ones on average in eight semiconductors."}, "notes": ["Charges from +1 to −1 were calculated, in a supercell of 56 atoms whose images lie 10.8 Å apart. There, at one mean-value k-point, away from Γ, VASP relaxed twelve defect structures with PBEsol, and then, with r²SCAN, the best at each charge that the defect held. A relaxation stops, often at its first step in the second functional, once it is predicted to gain under 4 meV more in the first or 8 meV in the second, and that gain is counted. One that runs out of steps may have up to 50 meV left. The size correction (after Kumagai and Oba) uses a static permittivity of 17 to 21 by axis.", "Only its likeliest places were calculated, so a lower one may have been missed. Only the nearest neighbours are listed, so longer bonds may be left out.", "A shallow level's depth isn't the hybrid's own, since the model takes its mass and permittivity from the study in r²SCAN."], "caution": "Some of these results are doubtful; see the notes after them.", "structure": {"cell": {"a": 3.825, "c": 8.395}, "sites": [["Sr", "1a", 0, 0, 0], ["Sr", "2h", 0.5, 0.5, 0.2858], ["B", "1b", 0, 0, 0.5], ["N", "1c", 0.5, 0.5, 0], ["N", "2g", 0, 0, 0.3392]], "relaxed_in": "r²SCAN", "starting_structure": "a calculated one from the Open Quantum Materials Database"}, "values": {"host_band_gap_eV": 1.33, "stable_charges": [1, 0], "transition_levels": [{"charges": "+1/0", "above_valence_band_eV": 1.31, "below_conduction_band_eV": 0.01, "kind": "shallow donor"}]}, "ground_state": {"method": "r²SCAN", "program": "our DFT code", "energy_above_hull_meV_per_atom": 0, "magnetic_order": "none"}, "notes_on_the_results": {"notes": ["VASP then ran HSE06 on three of the defect's structures and on the perfect cell, with the atoms held. Those are the states that were stable in r²SCAN or might become so, and the hybrid hasn't tested any other charge. The valence-band top is the perfect cell's highest level, moved by r²SCAN's step from its k-point to the true top, and the gap of 1.3 eV is HSE06's by our DFT code.", "As the Fermi level rises through the gap, the defect's charge goes from +1 to 0. (+1/0) is shallow: no deeper state of its electron was found, and a hydrogen-like model with a calculated band mass of 0.33 free-electron masses binds it by roughly 0.012 eV. No negative state was found to be stable in the gap (though the crossing (+1/−1) lies only 0.14 eV inside the conduction band).", "Counting from the valence-band top, the study from r²SCAN's energies, in the same gap, has (+1/0) shallow, about 0.012 eV from the conduction-band bottom by a hydrogen-like model.", "At a charge of +1, it has 1 N at 1.03 Å.", "In HSE06 some of the charge is in a band at a charge of 0, so that state is left out.", "These further numbers aren't settled. A state at a charge of 0 isn't counted, since some of the charge is in a band. If it is counted, then by HSE06's own states, at +1, 0 and −1, (+1/0) lies 0.48 eV inside the conduction band. The energy of so spread an electron depends on the cell. At its one k-point, the perfect crystal's lowest empty level lies 0.73 eV above the conduction-band bottom, and the electron gains up to 0.13 eV by exchange with itself.", "The remaining notes are on the crystal's structure and ground state.", "At its size, the gap in r²SCAN is typically 20 to 40% too narrow, by our tests, and can be under half the real one."]}, "run_times": {"this_property": ["Our DFT code, r²SCAN single point (7 atoms, 72 k-points): 6 s on 4 vCPUs (Intel Xeon).", "Our DFT code, HSE06 single point (7 atoms, 128 k-points): 18 s on 16 vCPUs (Intel Xeon).", "Our DFT code, r²SCAN single point with band energies (7 atoms, 144 k-points, bands at 4 k-points): 8 s on 4 vCPUs (Intel Xeon).", "Our DFT code, r²SCAN DFPT Γ-point phonons, permittivity and Born charges with their ground state (7 atoms, 192 k-points, 605-point k-mesh for the density and further k-points of its own for the field's response): 23 s on 16 vCPUs (AMD EPYC).", "pydefect, finite-size charge corrections, 15 runs: 1 to 4 s each on 4 vCPUs, summing to 39 s.", "Its runs, timed or not, include those on the perfect crystal, and the semilocal search for the defect's structures."]}}